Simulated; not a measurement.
{"material": "amorphous SiO₂/largely crystalline HfO₂ with an oxide layer of 75% Nd and 25% Dy", "family": "dipole layers between amorphous silica and largely crystalline hafnia", "design": {"dopant": "Dy", "codopant": "Nd", "share": 75}, "added_cations_1e14_per_cm2": {"Dy": 1.81, "Nd": 5.44}, "method": "Learned potentials made this structure. NEP89 quenched the two films, and PET-MAD relaxed them, and then, with every mass set to 25 u, melted the middle of the stack at 5000 K, held it at 3200 K for 4.5 ps, cooled it to 1400 K in 9 ps and then to 100 K, and relaxed it. r²SCAN in our DFT code at 500 eV (PAW, Γ point, dipole correction) then relaxed it for up to 12 steps, towards 0.12 eV/Å. Atoms tagged 0 stayed where the potentials put them, and those tagged 2 moved as one body. The undoped stacks' and crystalline oxides' values were calculated beforehand in our DFT code, with the same PAW files. A threshold shift is the vacuum step of a blank, which is the same stack with a layer of HfO₂, less this stack's. The learned potential is poor for open 4f shells, so it melted Y in place of Dy, and only the DFT relaxation tells the two apart. There Dy is trivalent, with its 4f electrons held in the core, so their levels are left out of the gap. The learned potential is poor for open 4f shells, so it melted La in place of Nd, and only the DFT relaxation tells the two apart. There Nd is trivalent, with its 4f electrons held in the core, so their levels are left out of the gap.", "check_against_measurements": "This method missed its check: for six elements, differences between mean shifts were 0.32 V off, where 0.25 was allowed and predicting no change gives 0.44. That supports a large change's direction, and not its size. The other quantities are unchecked. Measured with Dy alone, in other stacks: about −0.25 V from a 1 nm cap, of which an unknown share reached the interface (Van Elshocht et al., Journal of Vacuum Science and Technology B 27, 209, 2009). No measured shift was compared for Nd.", "limits": "There is no silicon channel, gate metal or fixed charge, and the layer was put at the interface by hand. The potentials have no explicit long-range electrostatics. PET-MAD's energies favour large dipoles more than r²SCAN's do, so it probably exaggerates differences between layers. The slab's free faces can set its gap. The melt's height is fixed by an assumed volume for each oxide, which the added thickness mostly repeats.", "note": "This is one small glass. Its step scatters from glass to glass by 0.6 to 1.2 V, depending on the layer, so only the mean of many is a prediction. A state's shares are as our DFT code divides it among the atoms, and another division would give other shares.", "caution": "Some of these results are doubtful; see the notes after them.", "zero_of_the_shifts": "The blank only adds HfO₂ to HfO₂, which should shift nothing, yet its vacuum step lies 0.26 ± 0.05 V from that of the stack with no layer, for an unknown cause. So the zero of these shifts is unsure by about that much, and those from the blank were mostly more negative than the measured ones.", "threshold_shift_of_all_cells_V": {"mean": -0.584, "standard_error": 0.072, "cells": 128, "mean_from_the_stack_with_no_layer": -0.319}, "r2SCAN": {"vacuum_step_hafnia_less_silica_eV": -0.646, "slab_gap_eV": 4.213, "highest_filled_state_shares": {"O": 0.95, "Si": 0.0, "Hf": 0.04, "Nd": 0.0, "Dy": 0.0}, "lowest_empty_state_shares": {"O": 0.59, "Si": 0.04, "Hf": 0.07, "Nd": 0.27, "Dy": 0.03}, "threshold_shift_V": -0.994, "largest_force_left_eV_per_angstrom": 0.078, "dopants": {"Dy": {"effective_coordination_number": 4.57, "oxygen_bond_angstrom": 2.239, "share_of_its_oxygens_on_Si": 0.6, "share_of_its_oxygens_on_Hf": 0.3}, "Nd": {"effective_coordination_number": 5.49, "oxygen_bond_angstrom": 2.386, "share_of_its_oxygens_on_Si": 0.42, "share_of_its_oxygens_on_Hf": 0.58}}, "Si_O_Si_bridges": 42, "oxygens_on_one_Si": 12, "O_O_bonds": 0}, "HSE06_on_that_structure": {"vacuum_step_hafnia_less_silica_eV": -0.706, "slab_gap_eV": 5.217}, "structure_from_the_learned_potentials": {"cell_angstrom": [10.5, 10.5, 29.0], "elements": "O O Si O Si O Si O O O O Si O Si O O Si O O O O O O Si O O O O Si O O O Si Si Si O O Si O O Si O Si O O Si Si O O Si O Si Si O Si Si O O O O O O O O O O O Si O O Si Si O O Hf Hf O O O Hf Hf O O O O Hf Hf O Hf O Hf Hf O O O O O O O Hf Hf O O O O O O O O O Hf Hf O O O Hf Hf O O Hf O Hf O O O O Hf O Hf Hf O Hf Hf O O O O O Hf O Hf O O O Nd O O Nd O O O Dy O Nd O O Nd Nd Nd O O O O Dy", "tags": "00001100111011010101000000110000100001011011001110101111010001100100101011122122111212212221211121221111211112211212122221222111222112221212122111111111111111111111", "positions_angstrom": [[2.664, 7.051, 7.43], [5.564, 3.476, 7.901], [6.219, 0.589, 6.931], [2.446, 10.055, 8.841], [2.107, 3.952, 13.8], [5.412, 8.471, 11.576], [6.163, 3.412, 6.4], [1.375, 8.033, 5.397], [4.006, 0.334, 12.041], [6.802, 6.617, 10.082], [8.704, 2.846, 14.822], [8.824, 4.387, 7.218], [5.434, 5.897, 12.12], [10.26, 2.576, 15.17], [7.292, 1.156, 8.043], [0.831, 5.811, 11.13], [5.41, 6.345, 5.907], [4.176, 6.972, 9.836], [6.736, 7.254, 5.598], [0.323, 10.244, 10.197], [0.376, 8.959, 7.648], [8.032, 5.595, 7.898], [9.531, 3.603, 8.459], [0.558, 3.048, 8.481], [3.46, 4.846, 8.479], [6.916, 9.828, 6.196], [9.65, 3.989, 11.819], [7.753, 2.215, 10.379], [0.179, 8.973, 6.05], [4.008, 6.889, 5.213], [3.392, 2.081, 8.501], [5.607, 4.732, 5.583], [0.628, 4.188, 11.281], [7.649, 8.38, 6.388], [3.836, 6.4, 8.357], [9.908, 4.815, 6.078], [5.872, 1.86, 5.934], [9.669, 9.814, 11.259], [5.21, 6.528, 7.506], [1.266, 7.888, 9.789], [9.872, 10.197, 14.368], [7.77, 8.082, 7.999], [5.395, 6.986, 10.93], [9.365, 6.696, 9.668], [9.162, 8.438, 5.751], [3.307, 0.58, 7.879], [7.945, 6.806, 8.936], [5.935, 0.294, 10.357], [0.237, 8.951, 14.95], [0.934, 4.253, 5.972], [2.357, 5.424, 14.398], [4.21, 3.451, 8.765], [7.353, 0.832, 9.727], [0.018, 0.96, 15.209], [1.066, 9.319, 9.072], [5.411, 10.108, 11.766], [0.987, 2.714, 5.351], [4.75, 3.453, 10.293], [1.383, 4.032, 7.502], [1.86, 5.415, 5.339], [4.829, 0.07, 7.627], [1.043, 3.229, 9.996], [2.034, 3.86, 12.145], [2.594, 0.757, 6.424], [7.766, 3.491, 6.419], [0.753, 3.151, 14.063], [0.278, 0.039, 5.543], [2.464, 6.873, 5.81], [6.288, 10.285, 13.15], [0.528, 1.597, 7.732], [0.103, 7.125, 10.598], [1.073, 1.298, 6.202], [7.347, 6.991, 19.946], [0.09, 3.503, 16.433], [8.435, 5.16, 19.749], [2.265, 8.705, 23.366], [0.795, 8.708, 21.973], [7.106, 1.761, 17.855], [8.765, 8.716, 21.766], [2.267, 1.703, 23.366], [8.557, 8.715, 19.651], [9.811, 10.413, 20.092], [9.903, 6.973, 20.113], [1.119, 10.456, 23.787], [7.679, 7.013, 15.215], [2.266, 5.201, 23.364], [10.183, 3.454, 22.251], [4.678, 0.003, 20.05], [7.52, 5.207, 23.35], [3.564, 6.954, 23.736], [4.929, 6.956, 22.26], [3.263, 1.744, 19.63], [3.563, 10.454, 23.741], [6.149, 3.769, 16.071], [2.03, 8.282, 17.702], [4.649, 5.307, 18.103], [8.766, 1.706, 21.768], [7.338, 10.34, 19.51], [0.798, 5.204, 21.968], [4.927, 10.455, 22.263], [3.266, 5.197, 19.648], [5.757, 10.35, 16.123], [8.416, 9.856, 15.067], [9.768, 5.166, 18.269], [3.512, 8.709, 21.78], [9.866, 3.464, 20.156], [9.87, 8.594, 18.069], [2.124, 3.497, 19.987], [4.661, 3.487, 20.021], [6.041, 8.707, 21.967], [4.93, 3.455, 22.26], [0.658, 3.466, 18.494], [9.811, 1.83, 18.199], [6.043, 1.704, 21.974], [2.143, 6.985, 19.908], [10.184, 6.956, 22.249], [3.316, 8.691, 19.622], [8.816, 6.959, 23.719], [6.373, 10.454, 23.785], [7.518, 8.707, 23.352], [8.769, 5.208, 21.765], [5.933, 6.942, 18.507], [1.119, 3.456, 23.787], [8.814, 10.458, 23.729], [3.515, 1.702, 21.78], [2.217, 10.386, 19.626], [0.654, 6.84, 18.477], [7.328, 3.429, 19.759], [7.521, 1.704, 23.356], [10.181, 10.458, 22.253], [3.563, 3.451, 23.736], [5.793, 0.09, 18.169], [8.468, 1.649, 19.6], [6.043, 5.207, 21.966], [6.374, 3.459, 23.781], [1.122, 6.953, 23.782], [4.672, 6.939, 20.132], [8.814, 3.457, 23.722], [8.974, 8.16, 16.222], [3.515, 5.202, 21.78], [5.893, 3.476, 18.24], [0.797, 1.707, 21.971], [6.375, 6.958, 23.78], [4.797, 8.665, 18.19], [2.159, 7.444, 15.516], [4.461, 7.375, 14.995], [10.389, 6.722, 16.335], [8.578, 4.882, 16.161], [9.919, 8.222, 11.615], [7.176, 5.275, 18.027], [8.341, 10.147, 10.389], [4.064, 2.457, 12.034], [3.493, 3.174, 14.095], [0.751, 0.056, 17.899], [1.839, 5.209, 18.084], [9.764, 10.491, 12.765], [7.338, 4.077, 11.332], [4.971, 5.116, 14.405], [6.619, 1.726, 14.93], [5.989, 3.143, 13.049], [7.41, 8.265, 17.639], [4.613, 1.766, 18.085], [1.967, 1.968, 18.023], [6.13, 8.742, 14.754]]}, "structure_after_r2SCAN": {"cell_angstrom": [10.5, 10.5, 29.0], "elements": "O O Si O Si O Si O O O O Si O Si O O Si O O O O O O Si O O O O Si O O O Si Si Si O O Si O O Si O Si O O Si Si O O Si O Si Si O Si Si O O O O O O O O O O O Si O O Si Si O O Hf Hf O O O Hf Hf O O O O Hf Hf O Hf O Hf Hf O O O O O O O Hf Hf O O O O O O O O O Hf Hf O O O Hf Hf O O Hf O Hf O O O O Hf O Hf Hf O Hf Hf O O O O O Hf O Hf O O O Nd O O Nd O O O Dy O Nd O O Nd Nd Nd O O O O Dy", "tags": "00001100111011010101000000110000100001011011001110101111010001100100101011122122111212212221211121221111211112211212122221222111222112221212122111111111111111111111", "positions_angstrom": [[2.664, 7.051, 7.43], [5.564, 3.476, 7.901], [6.219, 0.589, 6.931], [2.446, 10.055, 8.841], [1.886, 3.72, 13.784], [5.365, 8.445, 11.607], [6.163, 3.412, 6.4], [1.375, 8.033, 5.397], [3.74, 0.244, 11.68], [6.794, 6.608, 10.081], [8.362, 2.815, 14.374], [8.824, 4.387, 7.218], [5.369, 5.858, 12.073], [9.876, 2.511, 14.859], [7.292, 1.156, 8.043], [0.794, 5.844, 11.157], [5.41, 6.345, 5.907], [4.162, 6.994, 9.823], [6.736, 7.254, 5.598], [0.267, 10.27, 10.126], [0.376, 8.959, 7.648], [8.032, 5.595, 7.898], [9.531, 3.603, 8.459], [0.558, 3.048, 8.481], [3.46, 4.846, 8.479], [6.916, 9.828, 6.196], [9.52, 4.07, 11.726], [7.688, 2.136, 10.426], [0.179, 8.973, 6.05], [4.008, 6.889, 5.213], [3.392, 2.081, 8.501], [5.607, 4.732, 5.583], [0.521, 4.221, 11.251], [7.649, 8.38, 6.388], [3.836, 6.4, 8.357], [9.908, 4.815, 6.078], [5.872, 1.86, 5.934], [9.588, 9.825, 11.145], [5.21, 6.528, 7.506], [1.267, 7.911, 9.804], [9.534, 10.164, 14.151], [7.77, 8.082, 7.999], [5.378, 6.969, 10.915], [9.374, 6.726, 9.63], [9.162, 8.438, 5.751], [3.307, 0.58, 7.879], [7.94, 6.803, 8.935], [5.853, 0.23, 10.223], [-0.102, 8.901, 14.66], [0.934, 4.253, 5.972], [2.042, 5.185, 14.422], [4.21, 3.451, 8.765], [7.298, 0.797, 9.697], [-0.493, 0.891, 15.137], [1.062, 9.328, 9.064], [5.209, 10.106, 11.594], [0.987, 2.714, 5.351], [4.733, 3.455, 10.288], [1.383, 4.032, 7.502], [1.86, 5.415, 5.339], [4.829, 0.07, 7.627], [1.012, 3.244, 9.997], [1.894, 3.84, 12.131], [2.594, 0.757, 6.424], [7.766, 3.491, 6.419], [0.611, 2.755, 13.87], [0.278, 0.039, 5.543], [2.464, 6.873, 5.81], [5.947, 10.432, 13.01], [0.528, 1.597, 7.732], [0.084, 7.152, 10.587], [1.073, 1.298, 6.202], [6.78, 7.026, 19.451], [-0.365, 3.578, 16.017], [7.88, 5.166, 19.29], [1.688, 8.701, 22.899], [0.218, 8.704, 21.506], [6.571, 1.743, 17.383], [8.189, 8.712, 21.298], [1.69, 1.699, 22.899], [7.997, 8.696, 19.208], [9.268, 10.404, 19.609], [9.331, 6.958, 19.664], [0.543, 10.452, 23.32], [7.265, 6.828, 14.74], [1.69, 5.197, 22.897], [9.606, 3.45, 21.784], [4.125, 0.011, 19.595], [6.943, 5.202, 22.883], [2.988, 6.95, 23.269], [4.352, 6.951, 21.793], [2.709, 1.731, 19.164], [2.986, 10.45, 23.274], [5.811, 3.778, 15.695], [1.49, 8.283, 17.299], [4.117, 5.29, 17.59], [8.189, 1.701, 21.301], [6.799, 10.303, 19.009], [0.221, 5.2, 21.5], [4.35, 10.451, 21.796], [2.739, 5.188, 19.18], [5.261, 10.343, 15.729], [8.028, 9.756, 14.674], [9.235, 5.15, 17.843], [2.935, 8.705, 21.313], [9.303, 3.447, 19.699], [9.288, 8.538, 17.611], [1.584, 3.488, 19.544], [4.114, 3.506, 19.563], [5.465, 8.702, 21.5], [4.354, 3.45, 21.793], [0.135, 3.445, 18.067], [9.25, 1.841, 17.726], [5.467, 1.699, 21.507], [1.58, 6.97, 19.486], [9.608, 6.952, 21.782], [2.759, 8.668, 19.157], [8.24, 6.954, 23.251], [5.797, 10.449, 23.318], [6.942, 8.703, 22.885], [8.193, 5.203, 21.298], [5.382, 6.938, 17.993], [0.542, 3.451, 23.32], [8.238, 10.454, 23.262], [2.939, 1.698, 21.313], [1.675, 10.369, 19.207], [0.116, 6.813, 18.058], [6.781, 3.411, 19.303], [6.944, 1.7, 22.889], [9.604, 10.454, 21.786], [2.987, 3.447, 23.269], [5.223, 0.096, 17.737], [7.922, 1.645, 19.127], [5.467, 5.202, 21.499], [5.798, 3.455, 23.314], [0.545, 6.949, 23.314], [4.115, 6.915, 19.642], [8.237, 3.453, 23.254], [8.521, 8.031, 15.752], [2.939, 5.197, 21.313], [5.371, 3.475, 17.803], [0.221, 1.702, 21.504], [5.799, 6.953, 23.313], [4.258, 8.674, 17.745], [1.707, 7.338, 15.191], [4.017, 7.32, 14.741], [9.936, 6.63, 15.908], [8.103, 4.822, 15.785], [9.884, 8.258, 11.58], [6.653, 5.276, 17.598], [8.263, 10.061, 10.258], [3.823, 2.375, 11.9], [3.306, 2.996, 14.017], [0.16, 0.007, 17.569], [1.312, 5.204, 17.656], [9.59, 10.591, 12.589], [7.152, 3.982, 11.382], [4.592, 5.072, 14.215], [6.298, 1.672, 14.695], [5.699, 3.072, 12.88], [6.82, 8.174, 16.999], [4.074, 1.789, 17.632], [1.405, 1.926, 17.584], [5.695, 8.669, 14.472]]}, "notes_on_the_results": {"known_limit": "Where our DFT code holds a lanthanide's 4f shell in the core, it uses pslibrary's PAW files with an added f projector. That projector was set by agreement with VASP, so a repeat in VASP isn't wholly independent. "}, "run_times": ["melt and quench of 2 cells with the learned potential PET-MAD, 64 runs (164 atoms): 2,217 to 6,336 s each on 4 vCPUs (AMD EPYC, Intel Xeon).", "r²SCAN relaxation in our DFT code, 128 runs (164 atoms): 153 to 1,060 s each on 16 vCPUs (AMD EPYC, Intel Xeon).", "HSE06 single point in our DFT code, 4 runs (164 atoms): 430 to 1,171 s each on 16 vCPUs (AMD EPYC, Intel Xeon)."]}